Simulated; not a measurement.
{"formula": "WPdPt14", "space_group": "P4/mmm", "property": "Bader charges", "method": {"name": "r²SCAN, with Bader's analysis of the density", "program": "our DFT code", "known_error": "In our tests on over 100 crystals, our DFT code's and VASP's mean charges of an element differed by 0.01 e in the median, and by about 0.3 e at most, in perchlorates, where our DFT code's match a calculation with all the electrons."}, "notes": ["Sites are numbered by element in the order of the structure's list, and are given only where an element's atoms differ by 0.05 e or more.", "A Bader charge is not an oxidation state: in a salt it's usually smaller, and in an alloy it also counts how the atoms share the space.", "Our own script averages the atoms' charges, and gives any maximum of the density on a bond between two like atoms of a non-metal or metalloid to those atoms.", "Electrons between the atoms, as in an electride, count as an atom's unless the density has a maximum there.", "The values leave out spin–orbit coupling."], "values": {"mean_charges_e": {"W": 1.48, "Pd": 0.18, "Pt": -0.12}, "charges_of_unlike_sites_e": {"Pt1": 0.01, "Pt2": -0.13, "Pt3": -0.04, "Pt4": -0.2, "Pt5": -0.13}, "mean_basin_volumes_Å3": {"W": 12.3, "Pd": 13.3, "Pt": 15.6}}, "structure": {"cell": {"a": 5.578, "c": 7.842}, "sites": [["W", "1a", 0, 0, 0], ["Pd", "1c", 0.5, 0.5, 0], ["Pt", "1b", 0, 0, 0.5], ["Pt", "1d", 0.5, 0.5, 0.5], ["Pt", "2e", 0, 0.5, 0.5], ["Pt", "2f", 0, 0.5, 0], ["Pt", "8r", 0.2468, 0.2468, 0.2437]], "relaxed_in": "r²SCAN", "starting_structure": "a calculated one from the Alexandria database"}, "ground_state": {"method": "r²SCAN", "program": "our DFT code", "energy_above_hull_meV_per_atom": 20, "magnetic_order": "none"}, "run_times": {"this_property": ["Our DFT code, r²SCAN single point with Bader charges (16 atoms, 864 k-points): 28 s on 16 vCPUs (Intel Xeon)."]}}